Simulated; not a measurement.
{"formula": "ScMgGa2", "space_group": "P4/mmm", "property": "plasma frequency and Fermi velocity", "method": {"name": "r²SCAN", "program": "The DFT code and BoltzTraP2 26.3.1", "known_error": "In our tests on 28 metals, its plasma frequencies missed the measured ones by 13% in the median and were mostly too high, most of all in the magnets Fe and FeSn, at 1.7 and 2.6 times the measured."}, "notes": ["BoltzTraP2 interpolated the bands from 252 irreducible k-points. The sums over the Fermi surface are at 300 K, without spin–orbit coupling. The plasma frequency is Drude's, unscreened. All electrons are taken to have one mean free path λ, which isn't calculated. Correlations that make electrons heavier are left out."], "values": {"plasma_frequency_eV": 5.51, "rms_fermi_velocity_1e5_m_per_s": 8.72, "resistivity_times_mean_free_path_1e-16_ohm_m2": 14.7, "lowest_plasma_frequency_eV": 5.46, "highest_plasma_frequency_eV": 5.61, "resistivity_times_mean_free_path_along_best_axis_1e-16_ohm_m2": 13.6, "resistivity_times_mean_free_path_along_worst_axis_1e-16_ohm_m2": 15.2}, "structure": {"cell": {"a": 4.221, "c": 4.028}, "sites": [["Sc", "1a", 0, 0, 0], ["Mg", "1c", 0.5, 0.5, 0], ["Ga", "2e", 0, 0.5, 0.5]], "relaxed_in": "r²SCAN", "starting_structure": "a calculated one from the Alexandria database"}, "ground_state": {"method": "r²SCAN", "program": "dft", "energy_above_hull_meV_per_atom": 0, "magnetic_order": "none"}, "notes_on_the_results": {"notes": ["The plasma frequency is 5.46 eV in the ab plane and 5.61 along c, with a root mean square of 5.51. On their own k-mesh, these sums have 0.27 states per eV and atom at the Fermi level.", "The resistivity times λ is 15.2 × 10⁻¹⁶ Ω m² in the ab plane and 13.6 along c, with a harmonic mean of 14.7."]}, "run_times": {"this_property": ["r²SCAN single point with band energies, 3 runs (4 atoms, 588 k-points): from 8 s (bands at 252 k-points) to 12 s (bands at 320 k-points) on 4 vCPUs (AMD EPYC), summing to 31 s.", "BoltzTraP2, band interpolation and Boltzmann transport, 2 runs (4 atoms, 3 bands): 9 s (105 irreducible k-points) and 9 s (252 irreducible k-points) on 4 vCPUs (AMD EPYC).", "Together these used 3.3 vCPU-minutes."]}}